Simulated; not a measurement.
{"formula": "NiIr2Cu", "space_group": "P4mm", "property": "Bader charges", "method": {"name": "r²SCAN, with Bader's analysis of the density", "program": "our DFT code", "known_error": "In our tests on over 100 crystals, our DFT code's and VASP's mean charges of an element differed by 0.01 e in the median, and by about 0.3 e at most, in perchlorates, where our DFT code's match a calculation with all the electrons."}, "notes": ["A Bader charge is not an oxidation state: in a salt it's usually smaller, and in an alloy it also counts how the atoms share the space.", "Our own script averages the atoms' charges, and gives any maximum of the density on a bond between two like atoms of a non-metal or metalloid to those atoms.", "Electrons between the atoms, as in an electride, count as an atom's unless the density has a maximum there.", "The values leave out spin–orbit coupling."], "caution": "The crystal's structure or ground state is in some doubt; see the notes after the results.", "values": {"mean_charges_e": {"Ni": 0.13, "Ir": -0.14, "Cu": 0.15}, "mean_basin_volumes_Å3": {"Ni": 10.6, "Ir": 14.8, "Cu": 10.7}}, "structure": {"cell": {"a": 2.7, "c": 6.968}, "sites": [["Ni", "1a", 0, 0, 0], ["Ir", "1a", 0, 0, 0.488], ["Ir", "1b", 0.5, 0.5, 0.7534], ["Cu", "1b", 0.5, 0.5, 0.2271]], "relaxed_in": "r²SCAN", "starting_structure": "a calculated one from the Alexandria database"}, "ground_state": {"method": "r²SCAN", "program": "our DFT code", "energy_above_hull_meV_per_atom": 74, "magnetic_order": "ferromagnetic", "kind_of_order_is_decided_in_this_method": false}, "notes_on_the_results": {"notes": ["The remaining notes are on the crystal's structure and ground state.", "The magnetic order is undecided, since the lowest states are too close to rank with confidence. DFT often gives a metal weak moments that the real one lacks, so this one's may not be real."]}, "run_times": {"this_property": ["Our DFT code, r²SCAN single point with Bader charges (4 atoms, 4,056 k-points, spin-polarised): 4.2 min on 4 vCPUs (Intel Xeon)."]}}